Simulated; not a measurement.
{"material": "amorphous Sn₀.₉Ta₀.₁O₂.₀₅ on GaN", "family": "amorphous insulators on GaN and silicon carbide", "design": {"channel": "GaN", "host": "Sn", "guest": "Ta", "share": 0.1, "nitrogen": 0}, "what": "one periodic stack of amorphous Sn₀.₉Ta₀.₁O₂.₀₅ and GaN(0001), with two interfaces", "formula": "Ga120Sn34Ta4H18N120O87", "method": "Quenched from the melt with the learned potential PET-MAD, and partly relaxed in r²SCAN with the channel's inner planes held. The barriers use this stack's line-up, HSE06 edges for the channel, and dielectric-dependent PBE0 edges for the vibrating glass. The channel is two mirrored halves, whose backs are capped with hydrogen and face each other across a gap.", "check_against_measurements": {"summary": "Barriers for holes were compared with 18 photoemission values from three groups, mostly of simple oxides on GaN. A change of insulator within one group's values was 0.63 eV off, against 1.03 eV for predicting no change, but among the metal oxides alone it was hardly better than predicting no change. Barriers for electrons failed the same check (1.6 eV off, no better than no change), and oxynitrides, the interface's own dipole and the other properties are unchecked.", "properties": {"barrier for holes": {"bar": "missed, with an error in a change of 0.63 eV, where 0.5 was allowed and predicting no change gives 1.03", "least_change_taken_as_resolved": "0.65 eV"}}, "failed": {"barrier for electrons": "an error in a change of 1.63 eV, against a bar of 0.50 and 1.60 for predicting no change"}}, "known_limit": "Against 12 measured cases on GaN and SiC, ten of this method's conduction edges were within about 0.8 eV, as often high as low. MgO's was about 3 eV too low, and that of an oxide of Al and Ti 1.5 eV too high. So a change in the barrier for electrons between insulators was no better than predicting none.", "caveats": ["By our own rule, a cell is partly crystallised if its cations' strongest Bragg peak is over half a perfect crystal's. Glassy ones have 0.15 to 0.4 of it, and some lie between.", "The hybrid's gaps of these glasses can miss those of real films by about 2 eV either way. Silica's is 9.9 eV against a measured 8.9 (Afanas'ev and Stesmans, 2000), and MgO's barriers on GaN are 2.3 eV for holes and 0.1 for electrons, against a measured 1.2 and 2.8 (Supardan and colleagues, 2019)."], "quench_ps": 13.8, "partly_crystallised": false, "strongest_bragg_peak_of_the_cations": 0.245, "barriers_ev": {"electrons": -0.72, "holes": 0.977}, "r2scan_gap_at_one_k_point_ev": 1.743, "largest_force_left_ev_angstrom": 0.032, "structure_from_learned_potential": {"lattice_angstrom": [[9.567, 5.524, 0.0], [-9.567, 5.524, 0.0], [0.0, 0.0, 46.881]], "sites_fractional": [["Ga", 0.9959, 0.501, 0.5982], ["Ga", 0.1626, 0.8369, 0.598], ["Ga", 0.0007, 0.0029, 0.5965], ["Ga", 0.1643, 0.3381, 0.5994], ["Ga", 0.334, 0.6724, 0.599], ["Ga", 0.3308, 0.167, 0.6014], ["Ga", 0.4945, 0.5003, 0.5985], ["Ga", 0.6646, 0.8353, 0.5991], ["Ga", 0.4989, 0.0004, 0.5989], ["Ga", 0.6591, 0.3316, 0.5994], ["Ga", 0.8306, 0.6683, 0.5993], ["Ga", 0.8311, 0.1672, 0.5973], ["N", 0.1642, 0.669, 0.5857], ["N", 0.3316, 0.0029, 0.5857], ["N", 0.1688, 0.1729, 0.5855], ["N", 0.3298, 0.5035, 0.5848], ["N", 0.4998, 0.8345, 0.584], ["N", 0.493, 0.3326, 0.585], ["N", 0.6631, 0.6671, 0.5857], ["N", 0.8316, 0.0001, 0.5843], ["N", 0.6645, 0.1672, 0.5849], ["N", 0.8283, 0.4991, 0.5853], ["N", 0.9959, 0.8339, 0.5837], ["N", 0.9978, 0.3362, 0.5846], ["Ga", 0.1668, 0.6669, 0.5436], ["Ga", 0.3335, 0.0011, 0.5438], ["Ga", 0.1682, 0.1684, 0.5436], ["Ga", 0.3329, 0.5005, 0.5435], ["Ga", 0.5002, 0.8333, 0.5432], ["Ga", 0.4986, 0.3328, 0.5437], ["Ga", 0.6663, 0.6668, 0.5438], ["Ga", 0.8327, 0.9996, 0.543], ["Ga", 0.6662, 0.1667, 0.5434], ["Ga", 0.8322, 0.4996, 0.5436], ["Ga", 0.9991, 0.8329, 0.5428], ["Ga", 0.0002, 0.3338, 0.5432], ["N", 0.0, 0.5, 0.5294], ["N", 0.1667, 0.8333, 0.5294], ["N", 0.0, 0.0, 0.5294], ["N", 0.1667, 0.3333, 0.5294], ["N", 0.3333, 0.6667, 0.5294], ["N", 0.3333, 0.1667, 0.5294], ["N", 0.5, 0.5, 0.5294], ["N", 0.6667, 0.8333, 0.5294], ["N", 0.5, 0.0, 0.5294], ["N", 0.6667, 0.3333, 0.5294], ["N", 0.8333, 0.6667, 0.5294], ["N", 0.8333, 0.1667, 0.5294], ["Ga", 0.0, 0.5, 0.4877], ["Ga", 0.1667, 0.8333, 0.4877], ["Ga", 0.0, 0.0, 0.4877], ["Ga", 0.1667, 0.3333, 0.4877], ["Ga", 0.3333, 0.6667, 0.4877], ["Ga", 0.3333, 0.1667, 0.4877], ["Ga", 0.5, 0.5, 0.4877], ["Ga", 0.6667, 0.8333, 0.4877], ["Ga", 0.5, 0.0, 0.4877], ["Ga", 0.6667, 0.3333, 0.4877], ["Ga", 0.8333, 0.6667, 0.4877], ["Ga", 0.8333, 0.1667, 0.4877], ["N", 0.1667, 0.6667, 0.474], ["N", 0.3333, 1.0, 0.474], ["N", 0.1667, 0.1667, 0.474], ["N", 0.3333, 0.5, 0.474], ["N", 0.5, 0.8333, 0.474], ["N", 0.5, 0.3333, 0.474], ["N", 0.6667, 0.6667, 0.474], ["N", 0.8333, 1.0, 0.474], ["N", 0.6667, 0.1667, 0.474], ["N", 0.8333, 0.5, 0.474], ["N", 0.0, 0.8333, 0.474], ["N", 1.0, 0.3333, 0.474], ["Ga", 0.1667, 0.6667, 0.4323], ["Ga", 0.3333, 1.0, 0.4323], ["Ga", 0.1667, 0.1667, 0.4323], ["Ga", 0.3333, 0.5, 0.4323], ["Ga", 0.5, 0.8333, 0.4323], ["Ga", 0.5, 0.3333, 0.4323], ["Ga", 0.6667, 0.6667, 0.4323], ["Ga", 0.8333, 1.0, 0.4323], ["Ga", 0.6667, 0.1667, 0.4323], ["Ga", 0.8333, 0.5, 0.4323], ["Ga", 0.0, 0.8333, 0.4323], ["Ga", 1.0, 0.3333, 0.4323], ["N", 0.0, 0.5, 0.4186], ["N", 0.1667, 0.8333, 0.4186], ["N", 0.0, 0.0, 0.4186], ["N", 0.1667, 0.3333, 0.4186], ["N", 0.3333, 0.6667, 0.4186], ["N", 0.3333, 0.1667, 0.4186], ["N", 0.5, 0.5, 0.4186], ["N", 0.6667, 0.8333, 0.4186], ["N", 0.5, 0.0, 0.4186], ["N", 0.6667, 0.3333, 0.4186], ["N", 0.8333, 0.6667, 0.4186], ["N", 0.8333, 0.1667, 0.4186], ["Ga", 0.0, 0.5, 0.3769], ["Ga", 0.1667, 0.8333, 0.3769], ["Ga", 0.0, 0.0, 0.3769], ["Ga", 0.1667, 0.3333, 0.3769], ["Ga", 0.3333, 0.6667, 0.3769], ["Ga", 0.3333, 0.1667, 0.3769], ["Ga", 0.5, 0.5, 0.3769], ["Ga", 0.6667, 0.8333, 0.3769], ["Ga", 0.5, 0.0, 0.3769], ["Ga", 0.6667, 0.3333, 0.3769], ["Ga", 0.8333, 0.6667, 0.3769], ["Ga", 0.8333, 0.1667, 0.3769], ["N", 0.1667, 0.6667, 0.3632], ["N", 0.3333, 1.0, 0.3632], ["N", 0.1667, 0.1667, 0.3632], ["N", 0.3333, 0.5, 0.3632], ["N", 0.5, 0.8333, 0.3632], ["N", 0.5, 0.3333, 0.3632], ["N", 0.6667, 0.6667, 0.3632], ["N", 0.8333, 1.0, 0.3632], ["N", 0.6667, 0.1667, 0.3632], ["N", 0.8333, 0.5, 0.3632], ["N", 0.0, 0.8333, 0.3632], ["N", 1.0, 0.3333, 0.3632], ["H", 0.3333, 1.0, 0.3415], ["H", 0.1667, 0.1667, 0.3415], ["H", 0.3333, 0.5, 0.3415], ["H", 0.5, 0.8333, 0.3415], ["H", 0.6667, 0.6667, 0.3415], ["H", 0.6667, 0.1667, 0.3415], ["H", 0.8333, 0.5, 0.3415], ["H", 0.0, 0.8333, 0.3415], ["H", 1.0, 0.3333, 0.3415], ["Ga", 0.9974, 0.4981, 0.9999], ["Ga", 0.1653, 0.8355, 0.9986], ["Ga", 0.9966, 0.9998, 0.0005], ["Ga", 0.1596, 0.3294, 0.0035], ["Ga", 0.329, 0.6658, 0.0021], ["Ga", 0.3303, 0.169, 0.9996], ["Ga", 0.4989, 0.4997, 0.9986], ["Ga", 0.6612, 0.8306, 0.0004], ["Ga", 0.4958, 0.9997, 0.0004], ["Ga", 0.667, 0.3333, 0.0006], ["Ga", 0.8331, 0.6628, 0.9986], ["Ga", 0.8292, 0.1643, 0.9999], ["N", 0.1626, 0.6667, 0.0137], ["N", 0.3322, 0.0032, 0.0137], ["N", 0.1641, 0.1649, 0.0146], ["N", 0.3305, 0.4988, 0.0141], ["N", 0.4952, 0.8325, 0.0139], ["N", 0.4989, 0.3334, 0.0131], ["N", 0.6662, 0.6659, 0.0128], ["N", 0.8284, 0.9973, 0.0139], ["N", 0.6626, 0.1638, 0.0139], ["N", 0.8331, 0.4985, 0.0143], ["N", 0.9975, 0.8332, 0.013], ["N", 0.9925, 0.3306, 0.0148], ["Ga", 0.1656, 0.6669, 0.0552], ["Ga", 0.3331, 0.0004, 0.055], ["Ga", 0.1666, 0.1658, 0.0558], ["Ga", 0.3339, 0.5001, 0.0555], ["Ga", 0.4998, 0.8337, 0.0556], ["Ga", 0.4999, 0.3333, 0.0548], ["Ga", 0.6671, 0.6663, 0.0546], ["Ga", 0.8329, 0.9999, 0.0553], ["Ga", 0.6664, 0.1664, 0.0553], ["Ga", 0.8336, 0.5001, 0.0553], ["Ga", 0.9997, 0.833, 0.0546], ["Ga", 0.9982, 0.3331, 0.0558], ["N", 0.0, 0.5, 0.0691], ["N", 0.1667, 0.8333, 0.0691], ["N", 0.0, 0.0, 0.0691], ["N", 0.1667, 0.3333, 0.0691], ["N", 0.3333, 0.6667, 0.0691], ["N", 0.3333, 0.1667, 0.0691], ["N", 0.5, 0.5, 0.0691], ["N", 0.6667, 0.8333, 0.0691], ["N", 0.5, 0.0, 0.0691], ["N", 0.6667, 0.3333, 0.0691], ["N", 0.8333, 0.6667, 0.0691], ["N", 0.8333, 0.1667, 0.0691], ["Ga", 0.0, 0.5, 0.1108], ["Ga", 0.1667, 0.8333, 0.1108], ["Ga", 0.0, 0.0, 0.1108], ["Ga", 0.1667, 0.3333, 0.1108], ["Ga", 0.3333, 0.6667, 0.1108], ["Ga", 0.3333, 0.1667, 0.1108], ["Ga", 0.5, 0.5, 0.1108], ["Ga", 0.6667, 0.8333, 0.1108], ["Ga", 0.5, 0.0, 0.1108], ["Ga", 0.6667, 0.3333, 0.1108], ["Ga", 0.8333, 0.6667, 0.1108], ["Ga", 0.8333, 0.1667, 0.1108], ["N", 0.1667, 0.6667, 0.1245], ["N", 0.3333, 1.0, 0.1245], ["N", 0.1667, 0.1667, 0.1245], ["N", 0.3333, 0.5, 0.1245], ["N", 0.5, 0.8333, 0.1245], ["N", 0.5, 0.3333, 0.1245], ["N", 0.6667, 0.6667, 0.1245], ["N", 0.8333, 1.0, 0.1245], ["N", 0.6667, 0.1667, 0.1245], ["N", 0.8333, 0.5, 0.1245], ["N", 0.0, 0.8333, 0.1245], ["N", 1.0, 0.3333, 0.1245], ["Ga", 0.1667, 0.6667, 0.1662], ["Ga", 0.3333, 1.0, 0.1662], ["Ga", 0.1667, 0.1667, 0.1662], ["Ga", 0.3333, 0.5, 0.1662], ["Ga", 0.5, 0.8333, 0.1662], ["Ga", 0.5, 0.3333, 0.1662], ["Ga", 0.6667, 0.6667, 0.1662], ["Ga", 0.8333, 1.0, 0.1662], ["Ga", 0.6667, 0.1667, 0.1662], ["Ga", 0.8333, 0.5, 0.1662], ["Ga", 0.0, 0.8333, 0.1662], ["Ga", 1.0, 0.3333, 0.1662], ["N", 0.0, 0.5, 0.1798], ["N", 0.1667, 0.8333, 0.1798], ["N", 0.0, 0.0, 0.1798], ["N", 0.1667, 0.3333, 0.1798], ["N", 0.3333, 0.6667, 0.1798], ["N", 0.3333, 0.1667, 0.1798], ["N", 0.5, 0.5, 0.1798], ["N", 0.6667, 0.8333, 0.1798], ["N", 0.5, 0.0, 0.1798], ["N", 0.6667, 0.3333, 0.1798], ["N", 0.8333, 0.6667, 0.1798], ["N", 0.8333, 0.1667, 0.1798], ["Ga", 0.0, 0.5, 0.2216], ["Ga", 0.1667, 0.8333, 0.2216], ["Ga", 0.0, 0.0, 0.2216], ["Ga", 0.1667, 0.3333, 0.2216], ["Ga", 0.3333, 0.6667, 0.2216], ["Ga", 0.3333, 0.1667, 0.2216], ["Ga", 0.5, 0.5, 0.2216], ["Ga", 0.6667, 0.8333, 0.2216], ["Ga", 0.5, 0.0, 0.2216], ["Ga", 0.6667, 0.3333, 0.2216], ["Ga", 0.8333, 0.6667, 0.2216], ["Ga", 0.8333, 0.1667, 0.2216], ["N", 0.1667, 0.6667, 0.2352], ["N", 0.3333, 1.0, 0.2352], ["N", 0.1667, 0.1667, 0.2352], ["N", 0.3333, 0.5, 0.2352], ["N", 0.5, 0.8333, 0.2352], ["N", 0.5, 0.3333, 0.2352], ["N", 0.6667, 0.6667, 0.2352], ["N", 0.8333, 1.0, 0.2352], ["N", 0.6667, 0.1667, 0.2352], ["N", 0.8333, 0.5, 0.2352], ["N", 0.0, 0.8333, 0.2352], ["N", 1.0, 0.3333, 0.2352], ["H", 0.3333, 1.0, 0.257], ["H", 0.1667, 0.1667, 0.257], ["H", 0.3333, 0.5, 0.257], ["H", 0.5, 0.8333, 0.257], ["H", 0.6667, 0.6667, 0.257], ["H", 0.6667, 0.1667, 0.257], ["H", 0.8333, 0.5, 0.257], ["H", 0.0, 0.8333, 0.257], ["H", 1.0, 0.3333, 0.257], ["O", 0.9269, 0.5543, 0.6983], ["O", 0.4626, 0.4751, 0.6375], ["O", 0.2521, 0.6995, 0.794], ["O", 0.843, 0.0107, 0.7379], ["O", 0.435, 0.3915, 0.8838], ["Sn", 0.3254, 0.513, 0.6633], ["O", 0.6285, 0.1459, 0.7311], ["O", 0.1196, 0.5837, 0.7436], ["O", 0.6842, 0.5244, 0.7955], ["O", 0.9608, 0.9478, 0.8651], ["O", 0.6768, 0.4771, 0.6836], ["Sn", 0.5636, 0.3035, 0.8799], ["O", 0.1571, 0.371, 0.6384], ["O", 0.9774, 0.6652, 0.9064], ["Sn", 0.3659, 0.7095, 0.8273], ["O", 0.2065, 0.0729, 0.7049], ["Ta", 0.506, 0.8522, 0.665], ["Sn", 0.7919, 0.6625, 0.7636], ["Sn", 0.1514, 0.1828, 0.9361], ["O", 0.6539, 0.4728, 0.9114], ["Sn", 0.8505, 0.0005, 0.6597], ["O", 0.2474, 0.8878, 0.7462], ["O", 0.6359, 0.4448, 0.8468], ["O", 0.3257, 0.6591, 0.9612], ["O", 0.49, 0.9633, 0.6365], ["O", 0.1828, 0.1768, 0.8735], ["O", 0.6261, 0.6503, 0.7424], ["O", 0.7945, 0.2864, 0.6853], ["Sn", 0.2139, 0.2568, 0.7854], ["Ta", 0.4809, 0.6711, 0.7542], ["O", 0.0919, 0.3533, 0.8593], ["O", 0.3571, 0.6821, 0.6382], ["O", 0.2609, 0.3851, 0.9211], ["Sn", 0.3182, 0.0056, 0.9363], ["O", 0.7987, 0.3383, 0.9107], ["O", 0.9443, 0.7984, 0.7349], ["Sn", 0.6712, 0.1757, 0.9352], ["O", 0.3845, 0.3066, 0.7621], ["O", 0.1311, 0.8343, 0.6367], ["Sn", 0.977, 0.336, 0.6622], ["O", 0.0146, 0.0208, 0.6356], ["O", 0.6157, 0.2967, 0.6367], ["O", 0.6992, 0.7281, 0.8435], ["Sn", 0.486, 0.8249, 0.934], ["Ta", 0.7227, 0.3815, 0.7095], ["O", 0.644, 0.8429, 0.9613], ["O", 0.5035, 0.9022, 0.8362], ["O", 0.9574, 0.1732, 0.6866], ["O", 0.501, 0.2521, 0.7045], ["O", 0.4982, 0.8453, 0.7477], ["Sn", 0.9808, 0.8499, 0.8994], ["Sn", 0.143, 0.8918, 0.7841], ["Sn", 0.4931, 0.5089, 0.9196], ["Sn", 0.1691, 0.7119, 0.8876], ["O", 0.8373, 0.0561, 0.8364], ["Sn", 0.8171, 0.9861, 0.9369], ["O", 0.9896, 0.0303, 0.9618], ["O", 0.3685, 0.3729, 0.8187], ["O", 0.492, 0.0014, 0.9594], ["Sn", 0.9815, 0.149, 0.866], ["O", 0.1454, 0.8719, 0.8744], ["O", 0.7642, 0.4854, 0.7432], ["Sn", 0.1466, 0.9894, 0.6641], ["O", 0.3078, 0.165, 0.9599], ["O", 0.6845, 0.9752, 0.6855], ["Sn", 0.1172, 0.4057, 0.731], ["O", 0.6642, 0.2312, 0.8532], ["O", 0.8533, 0.6472, 0.961], ["O", 0.856, 0.168, 0.6362], ["Sn", 0.5611, 0.5582, 0.8241], ["Sn", 0.8519, 0.8888, 0.8244], ["Sn", 0.3378, 0.2675, 0.7216], ["O", 0.9529, 0.929, 0.6852], ["O", 0.8053, 0.1426, 0.9606], ["Sn", 0.0679, 0.5358, 0.7861], ["O", 0.396, 0.1323, 0.8578], ["O", 0.4599, 0.6645, 0.9114], ["O", 0.4822, 0.4946, 0.9608], ["O", 0.3304, 0.5221, 0.7373], ["O", 0.1217, 0.147, 0.8203], ["Sn", 0.4987, 0.0733, 0.8297], ["O", 0.1991, 0.6601, 0.8507], ["O", 0.4094, 0.9049, 0.6912], ["O", 0.1213, 0.0451, 0.7657], ["O", 0.1446, 0.4644, 0.6885], ["O", 0.1153, 0.8047, 0.6874], ["O", 0.1404, 0.5414, 0.9083], ["O", 0.1291, 0.3866, 0.7779], ["O", 0.1528, 0.0146, 0.9186], ["Ta", 0.1829, 0.4948, 0.9421], ["O", 0.6555, 0.9974, 0.916], ["Sn", 0.0625, 0.7114, 0.7256], ["O", 0.1289, 0.319, 0.9646], ["Sn", 0.8292, 0.5051, 0.9335], ["O", 0.0027, 0.6866, 0.7747], ["O", 0.4122, 0.5832, 0.8498], ["Sn", 0.7181, 0.3757, 0.8164], ["O", 0.9867, 0.5009, 0.6391], ["O", 0.4613, 0.6816, 0.685], ["O", 0.6957, 0.3338, 0.9621], ["O", 0.3351, 0.8495, 0.913], ["O", 0.5885, 0.1995, 0.797], ["Sn", 0.0124, 0.0092, 0.7268], ["Sn", 0.9719, 0.6567, 0.6601], ["O", 0.9176, 0.4434, 0.8133], ["Sn", 0.186, 0.031, 0.8455], ["O", 0.9723, 0.1381, 0.9113], ["Sn", 0.7961, 0.1331, 0.716], ["O", 0.9106, 0.3178, 0.7358], ["O", 0.8305, 0.6695, 0.6381], ["O", 0.4962, 0.1607, 0.9152], ["O", 0.1419, 0.2368, 0.7332], ["O", 0.6742, 0.8566, 0.6387], ["O", 0.3161, 0.154, 0.6428], ["O", 0.1904, 0.8492, 0.9609], ["O", 0.4793, 0.6512, 0.7949], ["O", 0.3589, 0.3714, 0.6856], ["Sn", 0.28, 0.3746, 0.8572], ["O", 0.0235, 0.4924, 0.9603], ["Sn", 0.4987, 0.3385, 0.6613], ["Sn", 0.4432, 0.9734, 0.7301], ["O", 0.2971, 0.9929, 0.8122], ["O", 0.8045, 0.8236, 0.7848], ["O", 0.8125, 0.8226, 0.9184], ["O", 0.0309, 0.8707, 0.82]]}, "structure_after_r2scan": {"lattice_angstrom": [[9.567, 5.524, 0.0], [-9.567, 5.524, 0.0], [0.0, 0.0, 46.881]], "sites_fractional": [["Ga", 0.9999, 0.5, 0.5982], ["Ga", 0.1657, 0.835, 0.5974], ["Ga", 0.0045, 0.002, 0.5962], ["Ga", 0.1689, 0.3376, 0.5989], ["Ga", 0.3386, 0.6713, 0.5989], ["Ga", 0.3342, 0.1657, 0.6008], ["Ga", 0.4989, 0.4991, 0.5981], ["Ga", 0.6686, 0.8348, 0.5987], ["Ga", 0.5022, 0.9988, 0.5987], ["Ga", 0.6637, 0.3303, 0.5988], ["Ga", 0.8347, 0.6672, 0.5993], ["Ga", 0.8353, 0.1663, 0.5975], ["N", 0.1683, 0.6677, 0.5857], ["N", 0.335, 0.0016, 0.5856], ["N", 0.1724, 0.1722, 0.5853], ["N", 0.3343, 0.5029, 0.5847], ["N", 0.5035, 0.8336, 0.5839], ["N", 0.4969, 0.3313, 0.5849], ["N", 0.6673, 0.6666, 0.5858], ["N", 0.8355, 0.9997, 0.5843], ["N", 0.6684, 0.1656, 0.5849], ["N", 0.8326, 0.4985, 0.5853], ["N", 0.9991, 0.833, 0.5836], ["N", 0.0018, 0.3355, 0.5847], ["Ga", 0.1673, 0.6667, 0.5435], ["Ga", 0.334, 0.001, 0.5436], ["Ga", 0.1687, 0.1683, 0.5434], ["Ga", 0.3335, 0.5006, 0.5433], ["Ga", 0.5006, 0.8333, 0.543], ["Ga", 0.499, 0.3326, 0.5435], ["Ga", 0.6669, 0.6669, 0.5437], ["Ga", 0.8331, 0.9996, 0.5429], ["Ga", 0.6667, 0.1664, 0.5434], ["Ga", 0.8329, 0.4997, 0.5435], ["Ga", 0.9993, 0.8327, 0.5427], ["Ga", 0.0005, 0.3338, 0.5431], ["N", 0.0, 0.5, 0.5294], ["N", 0.1667, 0.8333, 0.5294], ["N", 0.0, 0.0, 0.5294], ["N", 0.1667, 0.3333, 0.5294], ["N", 0.3333, 0.6667, 0.5294], ["N", 0.3333, 0.1667, 0.5294], ["N", 0.5, 0.5, 0.5294], ["N", 0.6667, 0.8333, 0.5294], ["N", 0.5, 0.0, 0.5294], ["N", 0.6667, 0.3333, 0.5294], ["N", 0.8333, 0.6667, 0.5294], ["N", 0.8333, 0.1667, 0.5294], ["Ga", 0.0, 0.5, 0.4877], ["Ga", 0.1667, 0.8333, 0.4877], ["Ga", 0.0, 0.0, 0.4877], ["Ga", 0.1667, 0.3333, 0.4877], ["Ga", 0.3333, 0.6667, 0.4877], ["Ga", 0.3333, 0.1667, 0.4877], ["Ga", 0.5, 0.5, 0.4877], ["Ga", 0.6667, 0.8333, 0.4877], ["Ga", 0.5, 0.0, 0.4877], ["Ga", 0.6667, 0.3333, 0.4877], ["Ga", 0.8333, 0.6667, 0.4877], ["Ga", 0.8333, 0.1667, 0.4877], ["N", 0.1667, 0.6667, 0.474], ["N", 0.3333, 1.0, 0.474], ["N", 0.1667, 0.1667, 0.474], ["N", 0.3333, 0.5, 0.474], ["N", 0.5, 0.8333, 0.474], ["N", 0.5, 0.3333, 0.474], ["N", 0.6667, 0.6667, 0.474], ["N", 0.8333, 1.0, 0.474], ["N", 0.6667, 0.1667, 0.474], ["N", 0.8333, 0.5, 0.474], ["N", 0.0, 0.8333, 0.474], ["N", 1.0, 0.3333, 0.474], ["Ga", 0.1667, 0.6667, 0.4323], ["Ga", 0.3333, 1.0, 0.4323], ["Ga", 0.1667, 0.1667, 0.4323], ["Ga", 0.3333, 0.5, 0.4323], ["Ga", 0.5, 0.8333, 0.4323], ["Ga", 0.5, 0.3333, 0.4323], ["Ga", 0.6667, 0.6667, 0.4323], ["Ga", 0.8333, 1.0, 0.4323], ["Ga", 0.6667, 0.1667, 0.4323], ["Ga", 0.8333, 0.5, 0.4323], ["Ga", 0.0, 0.8333, 0.4323], ["Ga", 1.0, 0.3333, 0.4323], ["N", 0.0, 0.5, 0.4186], ["N", 0.1667, 0.8333, 0.4186], ["N", 0.0, 0.0, 0.4186], ["N", 0.1667, 0.3333, 0.4186], ["N", 0.3333, 0.6667, 0.4186], ["N", 0.3333, 0.1667, 0.4186], ["N", 0.5, 0.5, 0.4186], ["N", 0.6667, 0.8333, 0.4186], ["N", 0.5, 0.0, 0.4186], ["N", 0.6667, 0.3333, 0.4186], ["N", 0.8333, 0.6667, 0.4186], ["N", 0.8333, 0.1667, 0.4186], ["Ga", 0.0, 0.5, 0.3769], ["Ga", 0.1667, 0.8333, 0.3769], ["Ga", 0.0, 0.0, 0.3769], ["Ga", 0.1667, 0.3333, 0.3769], ["Ga", 0.3333, 0.6667, 0.3769], ["Ga", 0.3333, 0.1667, 0.3769], ["Ga", 0.5, 0.5, 0.3769], ["Ga", 0.6667, 0.8333, 0.3769], ["Ga", 0.5, 0.0, 0.3769], ["Ga", 0.6667, 0.3333, 0.3769], ["Ga", 0.8333, 0.6667, 0.3769], ["Ga", 0.8333, 0.1667, 0.3769], ["N", 0.1667, 0.6667, 0.3632], ["N", 0.3333, 1.0, 0.3632], ["N", 0.1667, 0.1667, 0.3632], ["N", 0.3333, 0.5, 0.3632], ["N", 0.5, 0.8333, 0.3632], ["N", 0.5, 0.3333, 0.3632], ["N", 0.6667, 0.6667, 0.3632], ["N", 0.8333, 1.0, 0.3632], ["N", 0.6667, 0.1667, 0.3632], ["N", 0.8333, 0.5, 0.3632], ["N", 0.0, 0.8333, 0.3632], ["N", 1.0, 0.3333, 0.3632], ["H", 0.3333, 1.0, 0.3415], ["H", 0.1667, 0.1667, 0.3415], ["H", 0.3333, 0.5, 0.3415], ["H", 0.5, 0.8333, 0.3415], ["H", 0.6667, 0.6667, 0.3415], ["H", 0.6667, 0.1667, 0.3415], ["H", 0.8333, 0.5, 0.3415], ["H", 0.0, 0.8333, 0.3415], ["H", 1.0, 0.3333, 0.3415], ["Ga", 0.9992, 0.4986, 0.9995], ["Ga", 0.1669, 0.8358, 0.9985], ["Ga", 0.9985, 0.0005, 0.0005], ["Ga", 0.1614, 0.3303, 0.0034], ["Ga", 0.3306, 0.666, 0.0019], ["Ga", 0.3325, 0.1694, 0.9999], ["Ga", 0.5008, 0.5002, 0.9983], ["Ga", 0.6637, 0.8313, 0.0004], ["Ga", 0.4976, 0.0001, 0.0006], ["Ga", 0.6691, 0.3343, 0.0005], ["Ga", 0.8353, 0.6636, 0.9985], ["Ga", 0.8311, 0.1648, 0.9997], ["N", 0.1642, 0.6669, 0.0134], ["N", 0.3338, 0.0033, 0.0136], ["N", 0.1659, 0.1658, 0.0144], ["N", 0.3326, 0.4993, 0.0137], ["N", 0.4972, 0.8328, 0.0136], ["N", 0.501, 0.3341, 0.013], ["N", 0.668, 0.6664, 0.0127], ["N", 0.8304, 0.9983, 0.0138], ["N", 0.6648, 0.1645, 0.0137], ["N", 0.8353, 0.4991, 0.0141], ["N", 0.9995, 0.8341, 0.0128], ["N", 0.9943, 0.3314, 0.0145], ["Ga", 0.1656, 0.6668, 0.0551], ["Ga", 0.3332, 0.0004, 0.0551], ["Ga", 0.1667, 0.1659, 0.0558], ["Ga", 0.3342, 0.5001, 0.0555], ["Ga", 0.5, 0.8337, 0.0556], ["Ga", 0.5002, 0.3335, 0.0549], ["Ga", 0.6673, 0.6664, 0.0546], ["Ga", 0.8331, 0.0, 0.0553], ["Ga", 0.6666, 0.1666, 0.0553], ["Ga", 0.834, 0.5003, 0.0553], ["Ga", 0.9998, 0.8331, 0.0547], ["Ga", 0.9983, 0.3333, 0.0557], ["N", 0.0, 0.5, 0.0691], ["N", 0.1667, 0.8333, 0.0691], ["N", 0.0, 0.0, 0.0691], ["N", 0.1667, 0.3333, 0.0691], ["N", 0.3333, 0.6667, 0.0691], ["N", 0.3333, 0.1667, 0.0691], ["N", 0.5, 0.5, 0.0691], ["N", 0.6667, 0.8333, 0.0691], ["N", 0.5, 0.0, 0.0691], ["N", 0.6667, 0.3333, 0.0691], ["N", 0.8333, 0.6667, 0.0691], ["N", 0.8333, 0.1667, 0.0691], ["Ga", 0.0, 0.5, 0.1108], ["Ga", 0.1667, 0.8333, 0.1108], ["Ga", 0.0, 0.0, 0.1108], ["Ga", 0.1667, 0.3333, 0.1108], ["Ga", 0.3333, 0.6667, 0.1108], ["Ga", 0.3333, 0.1667, 0.1108], ["Ga", 0.5, 0.5, 0.1108], ["Ga", 0.6667, 0.8333, 0.1108], ["Ga", 0.5, 0.0, 0.1108], ["Ga", 0.6667, 0.3333, 0.1108], ["Ga", 0.8333, 0.6667, 0.1108], ["Ga", 0.8333, 0.1667, 0.1108], ["N", 0.1667, 0.6667, 0.1245], ["N", 0.3333, 1.0, 0.1245], ["N", 0.1667, 0.1667, 0.1245], ["N", 0.3333, 0.5, 0.1245], ["N", 0.5, 0.8333, 0.1245], ["N", 0.5, 0.3333, 0.1245], ["N", 0.6667, 0.6667, 0.1245], ["N", 0.8333, 1.0, 0.1245], ["N", 0.6667, 0.1667, 0.1245], ["N", 0.8333, 0.5, 0.1245], ["N", 0.0, 0.8333, 0.1245], ["N", 1.0, 0.3333, 0.1245], ["Ga", 0.1667, 0.6667, 0.1662], ["Ga", 0.3333, 1.0, 0.1662], ["Ga", 0.1667, 0.1667, 0.1662], ["Ga", 0.3333, 0.5, 0.1662], ["Ga", 0.5, 0.8333, 0.1662], ["Ga", 0.5, 0.3333, 0.1662], ["Ga", 0.6667, 0.6667, 0.1662], ["Ga", 0.8333, 1.0, 0.1662], ["Ga", 0.6667, 0.1667, 0.1662], ["Ga", 0.8333, 0.5, 0.1662], ["Ga", 0.0, 0.8333, 0.1662], ["Ga", 1.0, 0.3333, 0.1662], ["N", 0.0, 0.5, 0.1798], ["N", 0.1667, 0.8333, 0.1798], ["N", 0.0, 0.0, 0.1798], ["N", 0.1667, 0.3333, 0.1798], ["N", 0.3333, 0.6667, 0.1798], ["N", 0.3333, 0.1667, 0.1798], ["N", 0.5, 0.5, 0.1798], ["N", 0.6667, 0.8333, 0.1798], ["N", 0.5, 0.0, 0.1798], ["N", 0.6667, 0.3333, 0.1798], ["N", 0.8333, 0.6667, 0.1798], ["N", 0.8333, 0.1667, 0.1798], ["Ga", 0.0, 0.5, 0.2216], ["Ga", 0.1667, 0.8333, 0.2216], ["Ga", 0.0, 0.0, 0.2216], ["Ga", 0.1667, 0.3333, 0.2216], ["Ga", 0.3333, 0.6667, 0.2216], ["Ga", 0.3333, 0.1667, 0.2216], ["Ga", 0.5, 0.5, 0.2216], ["Ga", 0.6667, 0.8333, 0.2216], ["Ga", 0.5, 0.0, 0.2216], ["Ga", 0.6667, 0.3333, 0.2216], ["Ga", 0.8333, 0.6667, 0.2216], ["Ga", 0.8333, 0.1667, 0.2216], ["N", 0.1667, 0.6667, 0.2352], ["N", 0.3333, 1.0, 0.2352], ["N", 0.1667, 0.1667, 0.2352], ["N", 0.3333, 0.5, 0.2352], ["N", 0.5, 0.8333, 0.2352], ["N", 0.5, 0.3333, 0.2352], ["N", 0.6667, 0.6667, 0.2352], ["N", 0.8333, 1.0, 0.2352], ["N", 0.6667, 0.1667, 0.2352], ["N", 0.8333, 0.5, 0.2352], ["N", 0.0, 0.8333, 0.2352], ["N", 1.0, 0.3333, 0.2352], ["H", 0.3333, 1.0, 0.257], ["H", 0.1667, 0.1667, 0.257], ["H", 0.3333, 0.5, 0.257], ["H", 0.5, 0.8333, 0.257], ["H", 0.6667, 0.6667, 0.257], ["H", 0.6667, 0.1667, 0.257], ["H", 0.8333, 0.5, 0.257], ["H", 0.0, 0.8333, 0.257], ["H", 1.0, 0.3333, 0.257], ["O", 0.9395, 0.5528, 0.6985], ["O", 0.4731, 0.4727, 0.6373], ["O", 0.271, 0.6975, 0.7943], ["O", 0.8602, 0.0098, 0.7378], ["O", 0.4462, 0.3877, 0.8835], ["Sn", 0.3393, 0.5119, 0.6631], ["O", 0.6489, 0.1504, 0.7307], ["O", 0.1383, 0.584, 0.7434], ["O", 0.7053, 0.5257, 0.7957], ["O", 0.9663, 0.9441, 0.8652], ["O", 0.6868, 0.4697, 0.6835], ["Sn", 0.5843, 0.3083, 0.8807], ["O", 0.1696, 0.371, 0.6381], ["O", 0.9835, 0.6636, 0.9058], ["Sn", 0.3871, 0.7122, 0.8275], ["O", 0.2177, 0.0699, 0.7041], ["Ta", 0.5191, 0.8523, 0.6646], ["Sn", 0.8096, 0.6601, 0.7632], ["Sn", 0.1572, 0.183, 0.9365], ["O", 0.6651, 0.4821, 0.9112], ["Sn", 0.8625, 0.9989, 0.6597], ["O", 0.2662, 0.8881, 0.7458], ["O", 0.656, 0.4495, 0.8473], ["O", 0.3287, 0.6581, 0.9607], ["O", 0.4994, 0.9619, 0.6363], ["O", 0.1955, 0.1718, 0.8729], ["O", 0.6469, 0.6545, 0.7421], ["O", 0.8125, 0.2867, 0.6854], ["Sn", 0.2347, 0.2567, 0.7839], ["Ta", 0.5019, 0.6759, 0.7538], ["O", 0.1106, 0.3517, 0.8578], ["O", 0.3694, 0.6809, 0.638], ["O", 0.2683, 0.3846, 0.9211], ["Sn", 0.3238, 0.0063, 0.9365], ["O", 0.7918, 0.3362, 0.9093], ["O", 0.9617, 0.7954, 0.7345], ["Sn", 0.6738, 0.1747, 0.9355], ["O", 0.4042, 0.3008, 0.761], ["O", 0.1361, 0.8305, 0.6362], ["Sn", 0.9928, 0.3356, 0.662], ["O", 0.0236, 0.0177, 0.6353], ["O", 0.6271, 0.2956, 0.6362], ["O", 0.7127, 0.7321, 0.8424], ["Sn", 0.4925, 0.8249, 0.934], ["Ta", 0.7343, 0.3757, 0.7095], ["O", 0.6503, 0.8446, 0.961], ["O", 0.5278, 0.9064, 0.834], ["O", 0.9747, 0.1718, 0.6862], ["O", 0.5127, 0.2431, 0.7039], ["O", 0.5186, 0.85, 0.7466], ["Sn", 0.9887, 0.8496, 0.8995], ["Sn", 0.1613, 0.8906, 0.784], ["Sn", 0.498, 0.5077, 0.919], ["Sn", 0.1782, 0.7119, 0.8878], ["O", 0.8637, 0.0635, 0.8336], ["Sn", 0.8234, 0.9881, 0.9365], ["O", 0.9942, 0.0321, 0.9616], ["O", 0.3933, 0.3752, 0.817], ["O", 0.4966, 0.0021, 0.9595], ["Sn", 0.9966, 0.1481, 0.8657], ["O", 0.1565, 0.8728, 0.8749], ["O", 0.7768, 0.4813, 0.7429], ["Sn", 0.1555, 0.9851, 0.6636], ["O", 0.3127, 0.1653, 0.96], ["O", 0.6991, 0.9763, 0.6855], ["Sn", 0.1389, 0.4075, 0.7311], ["O", 0.6827, 0.2332, 0.8533], ["O", 0.8609, 0.6498, 0.9609], ["O", 0.8699, 0.1678, 0.6361], ["Sn", 0.5798, 0.5597, 0.8236], ["Sn", 0.8696, 0.8899, 0.8238], ["Sn", 0.3523, 0.2624, 0.7208], ["O", 0.9631, 0.9233, 0.685], ["O", 0.812, 0.1456, 0.9601], ["Sn", 0.0873, 0.5358, 0.786], ["O", 0.4152, 0.1353, 0.8573], ["O", 0.4664, 0.6651, 0.9111], ["O", 0.4935, 0.4961, 0.9603], ["O", 0.3521, 0.5246, 0.7371], ["O", 0.1544, 0.1545, 0.8198], ["Sn", 0.5181, 0.0759, 0.8295], ["O", 0.2235, 0.6731, 0.8511], ["O", 0.425, 0.9077, 0.6911], ["O", 0.1387, 0.0421, 0.7653], ["O", 0.1612, 0.4631, 0.6885], ["O", 0.1312, 0.8017, 0.6868], ["O", 0.1439, 0.5368, 0.9073], ["O", 0.1509, 0.3884, 0.7779], ["O", 0.1583, 0.0145, 0.9187], ["Ta", 0.187, 0.4945, 0.9417], ["O", 0.6608, 0.9982, 0.9157], ["Sn", 0.0815, 0.7107, 0.7251], ["O", 0.1335, 0.3206, 0.9642], ["Sn", 0.8353, 0.5062, 0.9337], ["O", 0.0214, 0.686, 0.7749], ["O", 0.4259, 0.5791, 0.849], ["Sn", 0.7368, 0.3773, 0.8171], ["O", 0.9969, 0.4995, 0.6392], ["O", 0.4749, 0.682, 0.6846], ["O", 0.7017, 0.335, 0.9619], ["O", 0.3422, 0.8501, 0.9132], ["O", 0.6076, 0.2032, 0.7971], ["Sn", 0.027, 0.0047, 0.7266], ["Sn", 0.9794, 0.6531, 0.6603], ["O", 0.9342, 0.4408, 0.8124], ["Sn", 0.2065, 0.0302, 0.8454], ["O", 0.9806, 0.1397, 0.9106], ["Sn", 0.8157, 0.1342, 0.716], ["O", 0.9331, 0.317, 0.7358], ["O", 0.8374, 0.6645, 0.6383], ["O", 0.5012, 0.1609, 0.9152], ["O", 0.1607, 0.2365, 0.7337], ["O", 0.6846, 0.8576, 0.6385], ["O", 0.3247, 0.1507, 0.6425], ["O", 0.1946, 0.8496, 0.9607], ["O", 0.5011, 0.6564, 0.7943], ["O", 0.374, 0.3701, 0.6855], ["Sn", 0.2961, 0.3671, 0.8549], ["O", 0.0251, 0.4921, 0.9594], ["Sn", 0.5094, 0.3345, 0.6607], ["Sn", 0.4624, 0.9785, 0.7297], ["O", 0.3163, 0.9894, 0.8119], ["O", 0.8284, 0.824, 0.7842], ["O", 0.8207, 0.826, 0.9179], ["O", 0.0504, 0.8748, 0.82]]}, "definitions": "The barrier for holes is the channel's valence edge less the insulator's, and that for electrons is the insulator's conduction edge less the channel's. By our own rule, the glass's valence edge passes over one filled level for every 20 anions, which in oxides usually puts it 0.2 to 0.7 eV under the highest, and with nitrogen can put it further. Its conduction edge passes over up to as many empty levels that are spread over fewer than ten atoms.", "run_times": ["r²SCAN and HSE06 on the channel's crystal (4 atoms): 11 s on 16 vCPUs (Intel Xeon).", "melt, quench and vibrations of the glass with PET-MAD, 6 runs (110 atoms): 2,074 to 2,955 s each on 4 vCPUs (AMD EPYC).", "r²SCAN relaxation of the glass in the DFT code, 6 runs (110 atoms): 148 to 590 s each on 16 vCPUs (AMD EPYC, Intel Xeon).", "levels of the glass in the DFT code, once with HSE06 and twice with dielectric-dependent PBE0, 6 runs (110 atoms): 333 to 994 s each on 16 vCPUs (AMD EPYC, Intel Xeon).", "melt and quench of the insulator on the channel with PET-MAD, 10 runs (293 atoms): 1,100 to 2,008 s each on 16 vCPUs (AMD EPYC).", "r²SCAN relaxation of the stack in the DFT code, 10 runs (383 atoms): 364 to 885 s each on 16 vCPUs (AMD EPYC, Intel Xeon)."]}